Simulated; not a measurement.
{"formula": "MgPa4O10", "space_group": "I4/m", "property": "electric field gradients and quadrupole couplings", "method": {"name": "r²SCAN", "program": "dft", "known_error": "In our tests on 74 crystals, none a known magnet or with a U, 83 quadrupole couplings lay typically 10% from the measured ones, but small ones can be far off, and in four salts with nearly degenerate d orbitals Fe's Mössbauer splittings were mostly 1.6 to 3 times too large."}, "notes": ["The gradients are for atoms at rest. Vzz is the tensor's principal value of largest size. A coupling is the size of eQVzz/h, for the isotope's tabulated quadrupole moment Q (Stone, IAEA, INDC(NDS)-0833, 2021). A site's number counts its element's sites in the structure's order.", "Spin–orbit coupling is left out, which can move the gradients at and beside Pa. In our tests it moved some heavy elements' by next to nothing, and Bi's in Bi₂Se₃ by over half.", "The gradients are those of the magnetic state, whose order, uneven filling of the orbitals or slight distortion can give a site a gradient or an asymmetry that the structure's symmetry forbids. Where it makes a site's atoms differ, the largest is given. An NQR line leaves out the hyperfine field of that order, which would split it.", "The remaining notes are on the crystal's structure and ground state.", "Few compounds of Pa have been made, so a missing competing phase is likelier than usual.", "A partly filled 5f shell has several states in r²SCAN, and a calculation can end in one that is up to 0.1 eV per atom above the lowest, with another gap and another ranking of the magnetic orders.", "r²SCAN can give a metal moments that are too large, or that the real one lacks, and can choose the wrong order."], "caution": "Some of these results are doubtful; see the notes after them.", "values": {"sites": {"Mg": {"Vzz_1e21_V_per_m2": 0.02}, "Pa": {"Vzz_1e21_V_per_m2": null}, "O1": {"Vzz_1e21_V_per_m2": -0.05, "asymmetry": 0.0, "isotope": "17O", "quadrupole_coupling_size_MHz": 0.029, "highest_NQR_line_MHz": 0.009}, "O2": {"Vzz_1e21_V_per_m2": -0.33, "asymmetry": 0.86, "isotope": "17O", "quadrupole_coupling_size_MHz": 0.205, "highest_NQR_line_MHz": 0.056}}}, "structure": {"cell": {"a": 8.488, "c": 5.362}, "sites": [["Mg", "2a", 0, 0, 0], ["Pa", "8h", 0.2046, 0.3982, 0], ["O", "4d", 0, 0.5, 0.25], ["O", "16i", 0.1002, 0.2019, 0.2517]], "relaxed_in": "r²SCAN", "starting_structure": "a calculated one from the Alexandria database"}, "ground_state": {"method": "r²SCAN", "program": "dft", "energy_above_hull_meV_per_atom": 0, "magnetic_order": "ferromagnetic"}, "notes_on_the_results": {"notes": ["In 10²¹ V/m², Vzz comes out as −4.39 (asymmetry 0.72) at Pa. That isn't given as a value, since the f shell may be partly filled, and this calculation can't be relied on for which of its orbitals are filled.", "At O1 and O2, a coarser mesh of k-points may change the gradient by up to a quarter, or by 0.04 × 10²¹ V/m² where it is small.", "At Mg the asymmetry comes out as 0.00, with Vzz along c, and 25Mg's coupling and highest NQR line as 0.104 and 0.031 MHz. Only Vzz is given as a value, and it shows only that the gradient is near zero, since in a metal so small a one may be mostly the k-mesh's noise.", "Where the asymmetry is near 1, Vzz's sign and axis say little.", "The remaining notes are on the crystal's structure and ground state.", "The ground state's moments on protactinium are the spins alone, without the orbital moments that spin–orbit coupling brings. The real moments on protactinium, and their order, may be quite different, or they may vanish.", "The ground state's Fermi level lies about 0.4 eV above a gap of about 3.4 eV, with 2 electrons between them for every 15 atoms. r²SCAN puts the filled 5f levels of protactinium too high and the empty ones too low, which can close a gap, and then makes its magnetic order unreliable. Such salts are usually insulators, so the real crystal may well have a gap.", "Spin–orbit coupling takes the ground state's density of states at the Fermi level from 0.40 to 0.61 per eV per atom. So large a change may come from a sharp peak, and is then unreliable.", "Spin–orbit coupling takes the ground state's largest spin moment from 0.38 to 0.24 μB."]}, "run_times": {"this_property": ["r²SCAN single point with electric field gradients, 2 runs (15 atoms, spin-polarised): 24 s (500 k-points) and 86 s (1,215 k-points) on 16 vCPUs."]}}